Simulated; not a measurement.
{"formula": "ScRuRhSi2", "space_group": "I-4m2", "property": "plasma frequency and Fermi velocity", "method": {"name": "r²SCAN", "program": "The DFT code and BoltzTraP2 26.3.1", "known_error": "In our tests on 28 metals, its plasma frequencies missed the measured ones by 13% in the median and were mostly too high, most of all in the magnets Fe and FeSn, at 1.7 and 2.6 times the measured."}, "notes": ["BoltzTraP2 interpolated the bands from 264 irreducible k-points. The sums over the Fermi surface are at 300 K, without spin–orbit coupling. The plasma frequency is Drude's, unscreened. All electrons are taken to have one mean free path λ, which isn't calculated. Correlations that make electrons heavier are left out."], "structure": {"cell": {"a": 4.041, "c": 9.508}, "sites": [["Sc", "2a", 0, 0, 0], ["Ru", "2c", 0, 0.5, 0.25], ["Rh", "2d", 0, 0.5, 0.75], ["Si", "4e", 0, 0, 0.3753]], "relaxed_in": "r²SCAN", "starting_structure": "a calculated one from the Alexandria database"}, "values": {"plasma_frequency_eV": 4.99, "rms_fermi_velocity_1e5_m_per_s": 6.72, "resistivity_times_mean_free_path_1e-16_ohm_m2": 13.4, "lowest_plasma_frequency_eV": 4.41, "highest_plasma_frequency_eV": 5.99, "resistivity_times_mean_free_path_along_best_axis_1e-16_ohm_m2": 9.54, "resistivity_times_mean_free_path_along_worst_axis_1e-16_ohm_m2": 16.8}, "ground_state": {"method": "r²SCAN", "program": "dft", "energy_above_hull_meV_per_atom": 0, "magnetic_order": "none"}, "notes_on_the_results": {"notes": ["The plasma frequency is 4.41 eV in the ab plane and 5.99 along c, with a root mean square of 4.99. On their own k-mesh, these sums have 0.33 states per eV and atom at the Fermi level.", "The resistivity times λ is 16.8 × 10⁻¹⁶ Ω m² in the ab plane and 9.54 along c, with a harmonic mean of 13.4."]}, "run_times": {"this_property": ["r²SCAN single point with band energies, 3 runs (5 atoms, 576 k-points): from 13 s (bands at 100 k-points) to 23 s (bands at 320 k-points) on 4 vCPUs (AMD EPYC), summing to 54 s.", "BoltzTraP2, band interpolation and Boltzmann transport, 2 runs (5 atoms, 4 bands): 7 s (100 irreducible k-points) and 7 s (264 irreducible k-points) on 4 vCPUs (AMD EPYC).", "Together these used 4.5 vCPU-minutes."]}}